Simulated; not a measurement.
{"fragment": "PtF6", "formula": "PtF6", "face": "PtSi(011)", "about": "Part of a network of reactions for the thermal atomic layer deposition of PtSi on itself. The slab was cut from the crystal at rev-vdW-DF2's lattice (a = 5.657, b = 3.626, c = 5.967 Å), and is 8.2 Å thick, with its lowest 50% of atoms held and Si outermost. In rev-vdW-DF2 it had the lowest surface energy of 37 endings of 9 low-index faces that aren't polar, each in its smallest cell, at chemical potentials midway between those of the film's equilibria with its two neighbouring solids. In rev-vdW-DF2's tests of this slab with Cl, CO and an adatom, a finer k-mesh than the energies' moved an energy of adsorption by up to 0.02 eV (1.4%), and more held layers by 0.11 eV (9.7%), where the percentages are of those energies' mean size.", "method": "Plane-wave PAW DFT. rev-vdW-DF2 made the structures and vibrations, from starts that learned potentials proposed, and r²SCAN+rVV10, optB88-vdW and RPBE are single points on those structures. optB88-vdW is close kin to rev-vdW-DF2, so their agreement shows little, and RPBE has no dispersion, so it binds large fragments too weakly. A star marks what is adsorbed. Each fragment is alone in its cell on a clean face, where a film that grows is crowded and rough. Energies are electronic, with no zero-point energy unless they say so. The slab is Pt48Si48, with its lowest 48 atoms held, in a cell of 1.58 nm² by 25 Å, with a dipole correction. Its k-mesh is 2×2 shifted for structures and 2×2 shifted for energies, which are extrapolated from a Gaussian smearing of 0.2 eV. Each energy had a search for lower electronic states. rev-vdW-DF2's also tested for a magnet, and the other methods have spin only where it found one. Free molecules and solids were relaxed in rev-vdW-DF2 too, in cells and meshes of their own, and each method has one cutoff for them and the slab. Atoms count as bonded within 1.22 times the sum of their covalent radii plus 0.1 Å, and hollows of different stacking aren't told apart. Wavenumbers are with the slab held still, so by the reduced mass the stretch of a bond to one of its atoms is too low, by up to about half where that atom is much the lighter.", "search": "The learned potential PET-MAD relaxed 112 starts, which were made by bringing the free molecule down onto the face, so a form that lies behind a barrier isn't among them. It then tried 96 changes to the lowest. Another learned potential relaxed 144 more starts. DFT relaxed 4 of the proposed structures. Its metal stayed off the slab. ", "known_errors": ["Against 9 binding energies of H, O and small molecules on Ru, Rh and Ir, derived from measurements, the mean absolute error was 0.33 eV (29% of the mean size) in rev-vdW-DF2, 0.49 (43%) in r²SCAN+rVV10, 0.33 (29%) in optB88-vdW and 0.29 (25%) in RPBE. In rev-vdW-DF2, all of them were too strong. RPBE's error is mostly that of NH₃ and two alkanes, which it binds too weakly or not at all. In rev-vdW-DF2, 7 differences between them of over 0.2 eV (0.61 on average) were 25% off, and 100% had the right sign. So rev-vdW-DF2 missed our pass mark (0.2 eV and 25%, with differences under 50% off and 85% right in sign). Trends between faces are barely tested. No measured case had a halogen, a precursor or a large ligand, or was on Mo or a compound.", "In all 26 whole reactions that were checked against tabulated enthalpies (of metal halides, carbonyls and RuO₄), all four methods put the way from the gaseous precursor to the film too far uphill, by a mean 1.6 to 1.9 eV a molecule (47% to 57% of the mean size). Their spread doesn't show this error, and how it's shared among the steps is unknown.", "A random 75 early fragments were searched again, about three times as hard and from another seed. In rev-vdW-DF2 that found a state over 0.1 eV lower (3% of a mean formation energy) in 6 of them, by at most 0.8 eV. The larger ones among them had had about 50 to 65 starts on PET-MAD, where later ones have 112."], "first_starts_that_became_something_else_on_PET-MAD": {"PtF4* + 2 F*": 26, "PtF3* + 3 F*": 7, "PtF* + 5 F*": 5, "PtF2* + 4 F*": 4}, "adsorption_energy_eV": {"reaction": "PtF6(g) → PtF6*", "unpaired_electrons_in_the_gas": 2, "rev-vdW-DF2": -6.41, "r²SCAN+rVV10": -7.24, "optB88-vdW": -6.62, "RPBE": -5.53, "range": "1.71 eV, 27% of their mean size (0.83 eV without RPBE)", "signs": "agree"}, "formation_energy_eV": {"reaction": "Pt(solid) + 6 HF(g) → PtF6* + 3 H2(g)", "rev-vdW-DF2": 2.16, "r²SCAN+rVV10": 1.54, "optB88-vdW": 1.64, "RPBE": 3.04, "range": "1.50 eV, 72% of their mean size (0.62 eV without RPBE)", "signs": "agree"}, "desorption": {"about": "Whole, by detailed balance with an ideal gas, assuming that every collision sticks with no barrier, on 15 sites a nm². It may react sooner. The adsorbate's atoms vibrate harmonically on a rigid slab, with imaginary modes and those under 50 cm⁻¹ raised to that, which understates the entropy of what is loosely bound.", "°C": [200, 300, 400], "rev-vdW-DF2_zero_point_change_on_adsorbing_eV": 0.01, "free_energy_of_adsorption_at_10_Pa_eV": {"rev-vdW-DF2": [-5.14, -4.89, -4.64], "r²SCAN+rVV10": [-5.97, -5.71, -5.46], "optB88-vdW": [-5.34, -5.09, -4.84], "RPBE": [-4.26, -4.01, -3.76]}, "log10_rate_constant_per_s": {"rev-vdW-DF2": [-51.1, -39.3, -31.1], "r²SCAN+rVV10": [-59.9, -46.6, -37.3], "optB88-vdW": [-53.3, -41.1, -32.7], "RPBE": [-41.7, -31.6, -24.5], "range": [18.2, 15.0, 12.8], "range_without_RPBE": [8.8, 7.3, 6.2]}}, "in_rev-vdW-DF2": {"bonded": "F to 1 Si (×2)", "bonds_to_the_slab_Å": {"F3–Si(s)": [1.68], "F7–Si(s)": [1.68]}, "own_bonds_Å": {"Pt1–F2": 1.92, "Pt1–F3": 2.22, "Pt1–F4": 1.9, "Pt1–F5": 1.9, "Pt1–F6": 2.0, "Pt1–F7": 2.23}, "bader_charge_e": -1.89, "bader_charges_e": {"Pt1": 1.78, "F2": -0.53, "F3": -0.8, "F4": -0.47, "F5": -0.46, "F6": -0.61, "F7": -0.8}, "work_function_eV": {"clean": 5.07, "with_it": 6.36}, "largest_move_of_a_slab_atom_Å": 0.14, "wavenumbers_cm-1": "27 42 66 67 97 111 146 160 164 189 199 218 240 245 267 488 489 503 586 599 605", "poses_and_their_eV_above_it_on_the_structures_mesh": [["F to 1 Si (×2)", 0.0], ["F to 1 Si (×2)", 0.13]], "structure_Å": "Pt1 0.00 0.00 2.60; F2 -0.99 1.11 3.81; F3 0.67 1.82 1.52; F4 -0.51 -1.60 3.48; F5 1.65 0.28 3.50; F6 0.99 -1.08 1.24; F7 -1.93 -0.37 1.53; Si(s) 0.54 2.06 -0.13; Si(s) -1.96 -0.52 -0.14"}, "doubts": ["Some of these results are doubtful; see the notes after them."], "notes_on_the_results": {"doubts": ["In DFT 1 of its 4 starts didn't stay whole, and the lowest of those became Pt* + 6 F*, so this minimum may be a high and short-lived one, whose energy is no guide to how strongly the face binds it."]}, "run_times": ["a search for a fragment's poses with the learned potential PET-MAD (103 atoms): 960 s on 16 vCPUs (AMD EPYC).", "relaxations with a learned potential, and not DFT (103 atoms): 25 s on one shared H100.", "rev-vdW-DF2 relaxation of a slab, 5 runs (96 to 103 atoms): 43 to 5,610 s each on 16 vCPUs (AMD EPYC, Intel Xeon).", "rev-vdW-DF2 single point on a slab, with a search for lower electronic states, 3 runs (96 to 103 atoms): 25 to 295 s each on 16 vCPUs (AMD EPYC).", "r²SCAN+rVV10 single point on a slab, with a search for lower electronic states, 2 runs (96 to 103 atoms): 137 to 276 s each on 16 vCPUs (AMD EPYC).", "optB88-vdW single point on a slab, with a search for lower electronic states, 2 runs (96 to 103 atoms): 42 to 56 s each on 16 vCPUs (AMD EPYC).", "RPBE single point on a slab, with a search for lower electronic states, 2 runs (96 to 103 atoms): 25 to 53 s each on 16 vCPUs (AMD EPYC).", "rev-vdW-DF2 force constants of an adsorbate by finite differences in the DFT code, 2 runs (103 atoms): 402 to 424 s each on 16 vCPUs (AMD EPYC)."]}